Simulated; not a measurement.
{"formula": "HgCd2S3", "space_group": "Cc", "property": "point defect", "of": {"defect": "Ni on Cd's site", "site": ["Cd", "4a", 0.4985, 0.0829, 0.5002]}, "method": {"name": "r²SCAN+rVV10 supercell at one k-point, searched from several starting structures in PBEsol, corrected for its size, and set against HSE06's band edges", "program": "VASP 6.6.1, with our DFT code for the band edges and the permittivity, and pydefect 0.10.1 for the correction", "known_error": "Twenty-nine levels of Ti to Cu, nearly all in tetrahedral semiconductors, were 0.2 eV from measured ones on average, but both in gaps of over 3.5 eV were 0.8 too high; formation energies were 0.5 eV off for Schottky and Frenkel pairs, nearly all in halides, and a like calculation of neutral oxygen vacancies was 0.8 eV off."}, "notes": ["Charges from +2 to −2 were calculated, in a supercell of 48 atoms whose images lie 11.0 Å apart. There, at one mean-value k-point, away from Γ, VASP relaxed 23 defect structures with PBEsol, and then, with r²SCAN+rVV10, the best at each charge that the defect held. A relaxation stops, often at its first step in the second functional, once it is predicted to gain under 4 meV more in the first or 8 meV in the second, and that gain is counted. One that runs out of steps may have up to 50 meV left. The size correction (after Kumagai and Oba) uses a static permittivity of 11.8 to 12.6 by axis. Of two sites it is on the one that is lowest at a charge of 0, by 0.00 eV in PBEsol. Its other charges were started only there, and on another site its levels may differ.", "Where Ni has a partly filled d or f shell, its levels are less sure, since r²SCAN misplaces such a shell.", "The remaining notes are on the crystal's structure and ground state.", "Without spin–orbit coupling, a narrow gap in r²SCAN+rVV10 of a compound of Sb, Te, Hg or Tl can be too wide as well as too narrow."], "caution": "Some of these results are doubtful; see the notes after them.", "structure": {"cell": {"a": 7.182, "b": 12.436, "c": 7.188, "beta": 109.53}, "sites": [["Hg", "4a", 0, 0.0841, 0], ["Cd", "4a", 0.0001, 0.25, 0.5002], ["Cd", "4a", 0.4985, 0.0829, 0.5002], ["S", "4a", 0.3729, 0.4159, 0.123], ["S", "4a", 0.3739, 0.2483, 0.6266], ["S", "4a", 0.3774, 0.0837, 0.1266]], "relaxed_in": "r²SCAN+rVV10", "starting_structure": "a calculated one from the Alexandria database"}, "values": {"host_band_gap_eV": 1.52, "stable_charges": [1, 0], "transition_levels": [{"charges": "+1/0", "above_valence_band_eV": 0.33, "below_conduction_band_eV": 1.2}], "formation_energy_with_fermi_level_at_valence_band_top_eV": {"+1": 0.22, "0": 0.54, "-1": 2.27}, "formation_energy_with_fermi_level_in_mid_gap_eV": 0.54, "growth_for_these_energies": {"favours_the_defect": "most", "chemical_potentials_from_elements_at_0_K_eV": {"Ni": -0.54, "Cd": -1.09}, "in_equilibrium_with": ["the phases into which the crystal would decompose, in its place", "elemental Hg", "solid HgS from the Materials Project", "solid Ni₃S₄ from the Materials Project"]}, "unpaired_electrons": {"+1": 3, "0": 2}, "capture_of_a_carrier": {"charge_before": 1, "captures": "electron", "zero_phonon_line_eV": 1.2, "relaxation_energy_eV": 0.26, "mean_phonon_energy_meV": 29, "huang_rhys_factor": 9.0, "classical_barrier_to_nonradiative_capture_eV": 0.83, "emission_peak_if_radiative_eV": 0.93, "emission_width_at_300_K_eV": 0.29}}, "ground_state": {"method": "r²SCAN+rVV10", "program": "our DFT code", "energy_above_hull_meV_per_atom": 18, "magnetic_order": "none"}, "notes_on_the_results": {"notes": ["Aligned by the mean electrostatic potential, HSE06's valence-band top lies 0.35 eV below r²SCAN+rVV10's, and its conduction-band bottom 0.28 eV above r²SCAN+rVV10's, whose gap is 0.89 eV with the supercell's settings. These values leave out spin–orbit coupling, which hardly changes the ground state's gap. Unless it is said below, a deep level stays put while those edges move, so its depth changes by that edge's shift.", "No negative state was found to be stable in the gap (though the crossing (0/−1) lies only 0.20 eV inside the conduction band).", "At a charge of 0, with two unpaired electrons and 80% of the atoms' spin on one Ni, it has 4 S at 2.29 Å, where Cd had 4 S at 2.53 Å. At a charge of +1, with three unpaired electrons and 60% of the atoms' spin on one Ni, it has 4 S at 2.25 Å, where Cd had 4 S at 2.53 Å.", "These energies put the crystal 18 meV per atom above its competing phases of other formulas, which is within the functional's error, so it is taken as level with them, which narrows the chemical potentials' range or fixes them.", "At a charge of +1 the defect can capture an electron from the conduction-band bottom, which frees 1.20 eV. The atoms then move, by 2.9 amu^½ Å in mass-weighted distance, and give 0.26 eV to phonons, so the emission peaks at 0.93 eV. Of that relaxation, 0.10 eV is the correction for the cell's size, mostly for the ions' polarisation beyond it. The motion and its forces are only those within the cell. By the forces that set off that motion, the phonons' mean energy is 29 meV, and so the Huang–Rhys factor is 9.0. That makes the band 0.21 eV wide at half its height in the cold, and 0.29 eV at 300 K. The two states' parabolas cross 0.83 eV up, which is the classical barrier to capture without light. Any error in HSE06's gap passes into these energies. Stiff modes rule the phonons' mean energy, so the Huang–Rhys factor is a lower bound. This isn't the light of a transition within Ni's own d or f shells, which wasn't calculated. In our tests in GaN, this method's emission peaks were 0.15 to 0.9 eV too low.", "These numbers aren't settled, and are only for information. With the Fermi level at the valence-band top, the formation energy came out at 0.71 eV at a charge of +2.", "With the Fermi level at the valence-band top, the formation energy is 4.80 eV at a charge of −2. By these runs that charge is never stable, and in a larger cell the defect may not keep it.", "The level (+1/0) lies inside r²SCAN's own valence band, and would leave the gap if it moved with that edge to HSE06's. An electron that might trap itself beside it wasn't sought. Places off the site weren't searched at a charge of 0, and so small an ion may lie lower at one. Only the nearest neighbours are listed, so longer bonds may be left out."]}, "run_times": {"this_property": ["Our DFT code, r²SCAN single point, 2 runs (12 atoms): 10 s (32 k-points) and 32 s (135 k-points) on 4 vCPUs (AMD EPYC).", "Our DFT code, r²SCAN single point with band energies (12 atoms, 84 k-points, bands at 150 k-points): 22 s on 16 vCPUs (AMD EPYC).", "Our DFT code, r²SCAN single point with band energies, 2 runs (12 atoms): 18 s (4×4×4 k-mesh, bands at 4 k-points) and 33 s (84 k-points, bands at 5 k-points) on 4 vCPUs (AMD EPYC).", "Our DFT code, HSE06 single point (12 atoms, 63 k-points): 2.4 min on 16 vCPUs (AMD EPYC).", "Our DFT code, r²SCAN DFPT Γ-point phonons, permittivity and Born charges with their ground state (12 atoms, 84 k-points, 288-point k-mesh for the density and further k-points of its own for the field's response): 5.0 min on 16 vCPUs (AMD EPYC).", "pydefect, finite-size charge corrections, 25 runs: 1 to 3 s each on 4 vCPUs, summing to 51 s.", "Its runs, timed or not, include those on the perfect crystal, and any on an element, but not those behind its hull of competing phases."]}}